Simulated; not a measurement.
{"series": "A molecule parts over two of the surface's atoms (the etchant: HF; the proton's relay: NH₃; the atoms to which its halves are drawn: a cation and NH₂)", "what_changes": "the surface and its site", "about": "These values are gathered from the members' own records, and the series may have further members that aren't given here. A pair of members is compared in the methods that have both. The methods disagree on it if two put it in opposite orders, each by more than any stated margin, and it's otherwise too close to tell if one is within that margin. Signs are counted likewise. A percentage is null where the mean size is within the margin. Agreement between methods doesn't show that they're right.", "quantities": [{"quantity": "the barrier from the lowest earlier minimum on the surface to the saddle, in eV", "methods_and_checks": ["Plane-wave PAW DFT on slabs in the DFT code, with no zero-point terms. A learned potential proposed the structures, r²SCAN+rVV10 converged them, and any other method is a single point on those. This sort of step hasn't been checked against measurements. Where 17 saddles from the same search were set against experiments, mostly for small molecules on silicon and metals, r²SCAN+rVV10's energy from the gas was off by 0.38 eV on average (70% of their mean size), and too low in 16. RPBE has no dispersion term, so can put a state that dispersion binds, as it does a large adsorbed molecule, far too high. The methods' agreement is therefore also counted without it."], "members": [{"member": "GaN(0001), with NH₂ on three in four of the top Ga atoms and NH₃ on the rest; Ga and NH₂", "note": "Its own record lists a doubt.", "r²SCAN+rVV10": 1.26, "HSE06-D3(BJ)": 1.35, "rev-vdW-DF2": 1.37, "RPBE": 1.64, "ωB97M-V": 1.25}, {"member": "aminated monoclinic HfO₂(001), with 3.8 bridging NH₂ and 3.8 bridging OH per nm²; Hf and NH₂", "note": "Its own record lists a doubt. It counts from the gas bound at another site. It counts from an adsorbed form off the path, and 0.37 eV of it in r²SCAN+rVV10 is only the rise from there to the path's start.", "r²SCAN+rVV10": 0.45, "HSE06-D3(BJ)": 0.59, "rev-vdW-DF2": 0.42, "RPBE": 0.43, "ωB97M-V": 0.58}], "agreement": {"margin": 0.03, "all methods but RPBE": {"on_each_member's_sign": {"agree": 2, "disagree": 0}, "on_each_pair's_order": {"agree": 1, "disagree": 0}}, "all methods": {"on_each_member's_sign": {"agree": 2, "disagree": 0}, "on_each_pair's_order": {"agree": 1, "disagree": 0}}, "HSE06-D3(BJ) against r²SCAN+rVV10": {"on_each_member's_sign": {"agree": 2, "disagree": 0}, "on_each_pair's_order": {"agree": 1, "disagree": 0}, "mean_difference": 0.115, "mean_absolute_difference_as_percent_of_the_mean_size": 13.5, "mean_absolute_difference_in_changes_between_members_as_percent_of_their_mean_size": 6.2}, "rev-vdW-DF2 against r²SCAN+rVV10": {"on_each_member's_sign": {"agree": 2, "disagree": 0}, "on_each_pair's_order": {"agree": 1, "disagree": 0}, "mean_difference": 0.04, "mean_absolute_difference_as_percent_of_the_mean_size": 8.2, "mean_absolute_difference_in_changes_between_members_as_percent_of_their_mean_size": 17.3}, "ωB97M-V against r²SCAN+rVV10": {"on_each_member's_sign": {"agree": 2, "disagree": 0}, "on_each_pair's_order": {"agree": 1, "disagree": 0}, "mean_difference": 0.06, "mean_absolute_difference_as_percent_of_the_mean_size": 8.2, "mean_absolute_difference_in_changes_between_members_as_percent_of_their_mean_size": 17.3}, "RPBE against r²SCAN+rVV10": {"on_each_member's_sign": {"agree": 2, "disagree": 0}, "on_each_pair's_order": {"agree": 1, "disagree": 0}, "mean_difference": 0.18, "mean_absolute_difference_as_percent_of_the_mean_size": 23.4, "mean_absolute_difference_in_changes_between_members_as_percent_of_their_mean_size": 49.4}}}, {"quantity": "the largest rise on the whole way from the reactants to the products, any desorption included, in eV", "methods_and_checks": ["Plane-wave PAW DFT on slabs in the DFT code, with no zero-point terms. A learned potential proposed the structures, r²SCAN+rVV10 converged them, and any other method is a single point on those. This sort of step hasn't been checked against measurements. Where 17 saddles from the same search were set against experiments, mostly for small molecules on silicon and metals, r²SCAN+rVV10's energy from the gas was off by 0.38 eV on average (70% of their mean size), and too low in 16. RPBE has no dispersion term, so can put a state that dispersion binds, as it does a large adsorbed molecule, far too high. The methods' agreement is therefore also counted without it."], "members": [{"member": "GaN(0001), with NH₂ on three in four of the top Ga atoms and NH₃ on the rest; Ga and NH₂", "note": "Its own record lists a doubt.", "r²SCAN+rVV10": 1.26, "HSE06-D3(BJ)": 1.35, "rev-vdW-DF2": 1.37, "RPBE": 1.64, "ωB97M-V": 1.25}, {"member": "aminated monoclinic HfO₂(001), with 3.8 bridging NH₂ and 3.8 bridging OH per nm²; Hf and NH₂", "note": "Its own record lists a doubt. It includes the relay's own desorption. In r²SCAN+rVV10 its surface after the step lies 0.80 eV above the lowest product found, so a better way to the gas may need up to that much less.", "r²SCAN+rVV10": 1.7, "HSE06-D3(BJ)": 1.63, "rev-vdW-DF2": 1.47, "RPBE": 0.44, "ωB97M-V": 1.7}], "agreement": {"margin": 0.03, "all methods but RPBE": {"on_each_member's_sign": {"agree": 2, "disagree": 0}, "on_each_pair's_order": {"agree": 1, "disagree": 0}}, "all methods": {"on_each_member's_sign": {"agree": 2, "disagree": 0}, "on_each_pair's_order": {"agree": 0, "disagree": 1}}, "HSE06-D3(BJ) against r²SCAN+rVV10": {"on_each_member's_sign": {"agree": 2, "disagree": 0}, "on_each_pair's_order": {"agree": 1, "disagree": 0}, "mean_difference": 0.01, "mean_absolute_difference_as_percent_of_the_mean_size": 5.4, "mean_absolute_difference_in_changes_between_members_as_percent_of_their_mean_size": 36.4}, "rev-vdW-DF2 against r²SCAN+rVV10": {"on_each_member's_sign": {"agree": 2, "disagree": 0}, "on_each_pair's_order": {"agree": 1, "disagree": 0}, "mean_difference": -0.06, "mean_absolute_difference_as_percent_of_the_mean_size": 11.5, "mean_absolute_difference_in_changes_between_members_as_percent_of_their_mean_size": 77.3}, "ωB97M-V against r²SCAN+rVV10": {"on_each_member's_sign": {"agree": 2, "disagree": 0}, "on_each_pair's_order": {"agree": 1, "disagree": 0}, "mean_difference": -0.005, "mean_absolute_difference_as_percent_of_the_mean_size": 0.3, "mean_absolute_difference_in_changes_between_members_as_percent_of_their_mean_size": 2.3}, "RPBE against r²SCAN+rVV10": {"on_each_member's_sign": {"agree": 2, "disagree": 0}, "on_each_pair's_order": {"agree": 0, "disagree": 1}, "mean_difference": -0.44, "mean_absolute_difference_as_percent_of_the_mean_size": 55.4, "mean_absolute_difference_in_changes_between_members_as_percent_of_their_mean_size": 372.7}}}, {"quantity": "the saddle's energy from the gas, in eV", "methods_and_checks": ["Plane-wave PAW DFT on slabs in the DFT code, with no zero-point terms. A learned potential proposed the structures, r²SCAN+rVV10 converged them, and any other method is a single point on those. This sort of step hasn't been checked against measurements. Where 17 saddles from the same search were set against experiments, mostly for small molecules on silicon and metals, r²SCAN+rVV10's energy from the gas was off by 0.38 eV on average (70% of their mean size), and too low in 16. RPBE has no dispersion term, so can put a state that dispersion binds, as it does a large adsorbed molecule, far too high. The methods' agreement is therefore also counted without it."], "members": [{"member": "GaN(0001), with NH₂ on three in four of the top Ga atoms and NH₃ on the rest; Ga and NH₂", "note": "Its own record lists a doubt.", "r²SCAN+rVV10": -0.13, "HSE06-D3(BJ)": 0.01, "rev-vdW-DF2": 0.07, "RPBE": 1.01, "ωB97M-V": 0.06}, {"member": "aminated monoclinic HfO₂(001), with 3.8 bridging NH₂ and 3.8 bridging OH per nm²; Hf and NH₂", "note": "Its own record lists a doubt.", "r²SCAN+rVV10": -1.39, "HSE06-D3(BJ)": -1.16, "rev-vdW-DF2": -1.18, "RPBE": -0.3, "ωB97M-V": -1.16}], "agreement": {"margin": 0.03, "all methods but RPBE": {"on_each_member's_sign": {"agree": 1, "disagree": 1}, "on_each_pair's_order": {"agree": 1, "disagree": 0}}, "all methods": {"on_each_member's_sign": {"agree": 1, "disagree": 1}, "on_each_pair's_order": {"agree": 1, "disagree": 0}}, "HSE06-D3(BJ) against r²SCAN+rVV10": {"on_each_member's_sign": {"agree": 1, "disagree": 0, "too_close_to_tell": 1}, "on_each_pair's_order": {"agree": 1, "disagree": 0}, "mean_difference": 0.185, "mean_absolute_difference_as_percent_of_the_mean_size": 24.3, "mean_absolute_difference_in_changes_between_members_as_percent_of_their_mean_size": 7.1}, "rev-vdW-DF2 against r²SCAN+rVV10": {"on_each_member's_sign": {"agree": 1, "disagree": 1}, "on_each_pair's_order": {"agree": 1, "disagree": 0}, "mean_difference": 0.205, "mean_absolute_difference_as_percent_of_the_mean_size": 27.0, "mean_absolute_difference_in_changes_between_members_as_percent_of_their_mean_size": 0.8}, "ωB97M-V against r²SCAN+rVV10": {"on_each_member's_sign": {"agree": 1, "disagree": 1}, "on_each_pair's_order": {"agree": 1, "disagree": 0}, "mean_difference": 0.21, "mean_absolute_difference_as_percent_of_the_mean_size": 27.6, "mean_absolute_difference_in_changes_between_members_as_percent_of_their_mean_size": 3.2}, "RPBE against r²SCAN+rVV10": {"on_each_member's_sign": {"agree": 1, "disagree": 1}, "on_each_pair's_order": {"agree": 1, "disagree": 0}, "mean_difference": 1.11, "mean_absolute_difference_as_percent_of_the_mean_size": 146.7, "mean_absolute_difference_in_changes_between_members_as_percent_of_their_mean_size": 4.0}}}, {"quantity": "the adsorption energy, in eV", "methods_and_checks": ["Plane-wave PAW DFT on slabs in the DFT code, with no zero-point terms. A learned potential proposed the structures, r²SCAN+rVV10 converged them, and any other method is a single point on those. This sort of step hasn't been checked against measurements. Where 17 saddles from the same search were set against experiments, mostly for small molecules on silicon and metals, r²SCAN+rVV10's energy from the gas was off by 0.38 eV on average (70% of their mean size), and too low in 16. RPBE has no dispersion term, so can put a state that dispersion binds, as it does a large adsorbed molecule, far too high. The methods' agreement is therefore also counted without it."], "members": [{"member": "GaN(0001), with NH₂ on three in four of the top Ga atoms and NH₃ on the rest; Ga and NH₂", "note": "Its own record lists a doubt.", "HSE06-D3(BJ)": -1.05, "rev-vdW-DF2": -1.04, "RPBE": -0.54, "ωB97M-V": -0.99}, {"member": "aminated monoclinic HfO₂(001), with 3.8 bridging NH₂ and 3.8 bridging OH per nm²; Hf and NH₂", "note": "Its own record lists a doubt.", "r²SCAN+rVV10": -1.84, "HSE06-D3(BJ)": -1.75, "rev-vdW-DF2": -1.61, "RPBE": -0.72, "ωB97M-V": -1.75}]}, {"quantity": "the reaction energy, in eV", "methods_and_checks": ["Plane-wave PAW DFT on slabs in the DFT code, with no zero-point terms. A learned potential proposed the structures, r²SCAN+rVV10 converged them, and any other method is a single point on those. This sort of step hasn't been checked against measurements. Where 17 saddles from the same search were set against experiments, mostly for small molecules on silicon and metals, r²SCAN+rVV10's energy from the gas was off by 0.38 eV on average (70% of their mean size), and too low in 16. RPBE has no dispersion term, so can put a state that dispersion binds, as it does a large adsorbed molecule, far too high. The methods' agreement is therefore also counted without it."], "members": [{"member": "GaN(0001), with NH₂ on three in four of the top Ga atoms and NH₃ on the rest; Ga and NH₂", "note": "Its own record lists a doubt.", "r²SCAN+rVV10": -1.29, "HSE06-D3(BJ)": -1.15, "rev-vdW-DF2": -1.25, "RPBE": -1.54, "ωB97M-V": -1.24}, {"member": "aminated monoclinic HfO₂(001), with 3.8 bridging NH₂ and 3.8 bridging OH per nm²; Hf and NH₂", "note": "Its own record lists a doubt. It's to the lowest product found. The path's own is -0.30 eV in r²SCAN+rVV10.", "r²SCAN+rVV10": -1.1, "HSE06-D3(BJ)": -0.94, "rev-vdW-DF2": -1.03, "RPBE": -1.26, "ωB97M-V": -1.06}], "agreement": {"margin": 0.03, "all methods but RPBE": {"on_each_member's_sign": {"agree": 2, "disagree": 0}, "on_each_pair's_order": {"agree": 1, "disagree": 0}}, "all methods": {"on_each_member's_sign": {"agree": 2, "disagree": 0}, "on_each_pair's_order": {"agree": 1, "disagree": 0}}, "HSE06-D3(BJ) against r²SCAN+rVV10": {"on_each_member's_sign": {"agree": 2, "disagree": 0}, "on_each_pair's_order": {"agree": 1, "disagree": 0}, "mean_difference": 0.15, "mean_absolute_difference_as_percent_of_the_mean_size": 12.6, "mean_absolute_difference_in_changes_between_members_as_percent_of_their_mean_size": 10.5}, "rev-vdW-DF2 against r²SCAN+rVV10": {"on_each_member's_sign": {"agree": 2, "disagree": 0}, "on_each_pair's_order": {"agree": 1, "disagree": 0}, "mean_difference": 0.055, "mean_absolute_difference_as_percent_of_the_mean_size": 4.6, "mean_absolute_difference_in_changes_between_members_as_percent_of_their_mean_size": 15.8}, "ωB97M-V against r²SCAN+rVV10": {"on_each_member's_sign": {"agree": 2, "disagree": 0}, "on_each_pair's_order": {"agree": 1, "disagree": 0}, "mean_difference": 0.045, "mean_absolute_difference_as_percent_of_the_mean_size": 3.8, "mean_absolute_difference_in_changes_between_members_as_percent_of_their_mean_size": 5.3}, "RPBE against r²SCAN+rVV10": {"on_each_member's_sign": {"agree": 2, "disagree": 0}, "on_each_pair's_order": {"agree": 1, "disagree": 0}, "mean_difference": -0.205, "mean_absolute_difference_as_percent_of_the_mean_size": 17.2, "mean_absolute_difference_in_changes_between_members_as_percent_of_their_mean_size": 47.4}}}]}